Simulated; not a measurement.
{"conductor": "Mo (bcc)", "grain_boundary": "asymmetric 43.2° boundary (5 -8 4)/(-10 -2 1) (Σ35)", "series": ["Asymmetric high-angle grain boundaries in Mo (bcc)", "The asymmetric 43.2° boundary (5 -8 4)/(-10 -2 1) (Σ35) in cubic conductors"], "method_of_the_energies": "Plane-wave PAW DFT in our DFT code, at 0 K, without vibrations or spin–orbit coupling. The periodic cell has 205 atoms, and two boundaries about 16 Å apart, which an inversion makes alike. r²SCAN relaxed its atoms (to 0.015 eV/Å, on a coarser mesh, and without the program's test for saddles) and its third vector. The energies are single points on a mesh of 20 k-points in the whole zone, in a single layer along the normal, with a Gaussian smearing of 0.15 eV extrapolated to none, and with the search for lower electronic states on. Those in PBEsol and RPBE are on r²SCAN's structures, scaled evenly to each method's own bulk volume. The plane waves fade out smoothly around 450 eV in r²SCAN, 450 eV in PBEsol and 450 eV in RPBE. The boundary's energy is the excess over the perfect crystal, on the same k-points in the plane, so that much of their error cancels.", "method_of_the_resistance": "Landauer transmission at zero bias between two semi-infinite perfect crystals, from plane-wave PAW DFT in our DFT code, in r²SCAN, PBEsol and LAK (the meta-GGA of Lebeda, Aschebrock and Kümmel), all on one structure. The junction's potential comes from a slab of 299 atoms, with about 15 Å or more of each crystal, k-points that span 38 Å or more, a Gaussian smearing of 0.1 eV and no search for lower electronic states. Each crystal's potential comes from a bulk run of its own. The plane waves fade out smoothly around 450 eV in r²SCAN, 300 eV in PBEsol and 570 eV in LAK. The conductance per area, G, is averaged over the electrons' energies at 300 K, with the atoms at rest, and is summed over 58 inequivalent k-points in r²SCAN, on a fixed mesh of 14×8. With G₁ and G₂ the perfect crystals' ballistic conductances, the specific resistance is 1/G − (1/G₁ + 1/G₂)/2, a formula that takes the arriving electrons' directions to be randomised. 1 fΩ m² is 10⁻¹⁵ Ω m². The junction is one boundary of the periodic cell, cut midway to the next on each side, and not relaxed again. The program's second, refined self-consistent run was left out.", "structure_found_by": "Learned potentials only proposed the structures. 2 independent searches, and one more from their best, made 2,861 trials on the learned NEP89 and PET-MAD-XS, many with annealing, that varied the grains' slide and the boundary's number of atoms. The learned PET-MAD ranked the best. r²SCAN relaxed 5 candidates, and this is the lowest that ended soundly, as the relaxation's mesh ranked them. No larger repeat was tried, and the search kept the boundary to a layer about 10 Å thick.", "tests": "These tests began from our usual meshes, which have a single layer of k-points along the normal. We tested one randomly drawn high-angle boundary in each of nine conductors, in r²SCAN. Grains about 1.7 times as thick changed the energy by at most 3%. Outside MoSi2, they changed the resistance by 4% in Cu and by under 2% in the rest. In six, 18 Å of each crystal in place of 11, and a finer sum over k-points, each changed the resistance by under 1%. MoSi2's changed by 7% with a longer slab and by 2% with a finer sum. Searches twice as long, from other seeds, changed the energy by at most 1.9% for eight boundaries in elemental metals and eight in compounds, but two of their resistances by 5 and 9%. For one boundary each in CoAl, RhAl, IrAl, NiSi and NiSi2, 22 Å of each crystal in place of 15 changed the resistance by at most 0.4%, though a crystal's potential had strayed by up to 0.5 eV. On 15 ordered grain boundaries in 11 conductors, 25 Å of each crystal in the slab changed the resistance by at most 0.5%. As a second code, SIESTA with TBtrans repeated 21 of our smaller general boundaries and faults in PBEsol, on the same structures and by the same formula. Of those, 9 had guests, and all were drawn at random. Our DFT code's whole resistance differed from SIESTA's by a median 0.9%, and by at most 19%.", "lab_check": "This method missed its lab check. As a share of what measured polycrystals show for each boundary crossed, which is itself uncertain by up to twofold, the median resistance of three to five clean general boundaries was about 110% in Al, 30% in Cu and 30% in Ni. Against less certain measurements it was about 110% in Ag, 50% in Au and 90% in Mo. In Zn the search gave too few boundaries to compare. Earlier studies by this method missed too, as real boundaries in bulk metals resisted more than the calculated ones. These energies haven't been compared with measurements.", "geometry": {"chosen": "At random, from the boundaries with unlike planes on the two sides that fit a small periodic cell, are turned by over 15° and lie over 10° from a symmetric one, leaving out those near Σ3 to Σ11. It stands for a general boundary, but isn't a draw from a real film's.", "lower grain": {"plane": "(5 -8 4)", "along_x": "[0 -1 -2]"}, "upper grain": {"plane": "(-10 -2 1)", "along_x": "[0 -1 -2]"}, "disorientation_deg": 43.2, "that_smallest_equivalent_rotation's_axis_from_the_boundary's_normal_deg": 38, "sigma": 35, "largest_strain_of_either_grain_in_the_plane_percent": 0.0, "r²SCAN_lattice_constants_A": [3.151, 3.151, 3.151]}, "doubts": ["Some of these results are doubtful; see the notes after them."], "energy_J_m2": {"r²SCAN": 2.04, "PBEsol": 1.98, "RPBE": 1.82}, "resistance": {"r²SCAN": {"specific_resistance_fOhm_m2": 0.947, "conductance_per_fOhm_m2": 0.5656, "perfect_crystal's_ballistic_conductance_per_fOhm_m2": {"lower grain": 1.2, "upper grain": 1.24}, "percent_of_channels_reflected": {"lower grain": 52.9, "upper grain": 54.2}, "percent_that_must_reflect_for_want_of_a_channel_at_the_same_wavevector_of_this_cell": {"lower grain": 3.0, "upper grain": 6.0}, "change_in_the_resistance_on_every_other_k_point_percent": -1.4}, "PBEsol": {"specific_resistance_fOhm_m2": 0.908, "conductance_per_fOhm_m2": 0.5867, "perfect_crystal's_ballistic_conductance_per_fOhm_m2": {"lower grain": 1.24, "upper grain": 1.27}, "percent_of_channels_reflected": {"lower grain": 52.8, "upper grain": 53.8}, "percent_that_must_reflect_for_want_of_a_channel_at_the_same_wavevector_of_this_cell": {"lower grain": 4.0, "upper grain": 6.0}, "change_in_the_resistance_on_every_other_k_point_percent": -2.5}, "LAK": {"specific_resistance_fOhm_m2": 0.999, "conductance_per_fOhm_m2": 0.5409, "perfect_crystal's_ballistic_conductance_per_fOhm_m2": {"lower grain": 1.16, "upper grain": 1.2}, "percent_of_channels_reflected": {"lower grain": 53.3, "upper grain": 54.7}, "percent_that_must_reflect_for_want_of_a_channel_at_the_same_wavevector_of_this_cell": {"lower grain": 3.0, "upper grain": 6.0}, "change_in_the_resistance_on_every_other_k_point_percent": 0.2}}, "its_range_across_methods_as_percent_of_their_mean": 9.5, "resistivity_that_one_such_boundary_across_a_line_every_10_nm_would_add_uOhm_cm": {"r²SCAN": 9.47, "PBEsol": 9.08, "LAK": 9.99}, "resistance_over_that_of_a_wall_that_scatters_every_electron_at_random": {"r²SCAN": 1.2, "PBEsol": 1.1, "LAK": 1.2}, "copper_by_the_same_methods": {"of": "the same boundary", "specific_resistance_fOhm_m2": {"r²SCAN": 0.178, "PBEsol": 0.177, "LAK": 0.183}, "this_one's_over_that": {"r²SCAN": 5.3, "PBEsol": 5.1, "LAK": 5.5}}, "another_form_of_this_boundary": {"about": "In r²SCAN, the highest form on which one of the searches ended, as the relaxation's mesh ranked them.", "energy_J_m2": 2.05, "specific_resistance_fOhm_m2": 0.949}, "the_boundary": {"about": "In r²SCAN, against the perfect crystal with as many atoms. An atom is disturbed if its dozen or so nearest neighbours lie, as a root mean square, over 0.27 Å from their places on either side.", "repeat's_area_A2": 101.7, "excess_volume_A3_per_A2": 0.22, "disturbed_atoms_per_nm2": 31.5, "thickness_of_their_layer_A": 6.6, "change_in_pairs_within_3.8_A_per_nm2": {"Mo–Mo": -7.9}, "shortest_distances_A": {"Mo–Mo": {"here": 2.44, "in_the_bulk": 2.73}}, "roomiest_hole's_distance_to_its_atoms_A": {"here": 2.15, "in_the_bulk": 1.76}}, "structure": {"repeat_in_the_plane_A": [[7.0453, 0.0, 0.0], [0.0, 14.4387, 0.0]], "lower_crystal": {"fills_the_heights_below_A": 0.0, "vectors_A": [[7.0453, 0.0, 0.0], [0.0, 14.4387, 0.0], [-2.1136, 1.7189, 0.1537]], "atoms_A": [["Mo", 1.057, 13.579, -0.077]]}, "atoms_between_A": [["Mo", 5.986, 0.864, 0.067], ["Mo", 3.865, 2.591, 0.202], ["Mo", 1.751, 4.312, 0.353], ["Mo", 6.687, 6.029, 0.522], ["Mo", 4.581, 7.733, 0.703], ["Mo", 2.476, 9.443, 0.875], ["Mo", 0.363, 11.157, 1.033], ["Mo", 5.287, 12.879, 1.168], ["Mo", 3.168, 0.161, 1.302], ["Mo", 1.053, 1.892, 1.433], ["Mo", 5.98, 3.623, 1.58], ["Mo", 3.863, 5.353, 1.747], ["Mo", 1.761, 7.059, 1.934], ["Mo", 6.702, 8.765, 2.108], ["Mo", 4.592, 10.463, 2.271], ["Mo", 2.475, 12.184, 2.407], ["Mo", 0.353, 13.903, 2.537], ["Mo", 5.268, 1.195, 2.662], ["Mo", 3.155, 2.931, 2.794], ["Mo", 1.046, 4.673, 2.952], ["Mo", 5.982, 6.394, 3.149], ["Mo", 3.874, 8.091, 3.348], ["Mo", 1.774, 9.781, 3.511], ["Mo", 6.705, 11.505, 3.638], ["Mo", 4.593, 13.202, 3.783], ["Mo", 2.449, 0.491, 3.918], ["Mo", 0.33, 2.221, 4.005], ["Mo", 5.258, 3.984, 4.141], ["Mo", 3.165, 5.726, 4.373], ["Mo", 1.065, 7.416, 4.6], ["Mo", 5.993, 9.094, 4.782], ["Mo", 3.908, 10.799, 4.891], ["Mo", 1.791, 12.532, 5.001], ["Mo", 6.68, 14.236, 5.146], ["Mo", 4.519, 1.51, 5.234], ["Mo", 2.446, 3.272, 5.323], ["Mo", 0.351, 5.034, 5.499], ["Mo", 5.267, 6.771, 5.785], ["Mo", 1.081, 10.15, 6.061], ["Mo", 3.177, 8.436, 6.109], ["Mo", 6.048, 11.836, 6.263], ["Mo", 3.879, 13.546, 6.402], ["Mo", 6.637, 2.561, 6.448], ["Mo", 1.67, 0.818, 6.577], ["Mo", 4.556, 4.28, 6.67], ["Mo", 2.481, 6.072, 7.045], ["Mo", 0.376, 7.809, 7.418], ["Mo", 3.326, 11.193, 7.48], ["Mo", 5.33, 9.448, 7.52], ["Mo", 1.079, 12.944, 7.611], ["Mo", 1.77, 3.599, 7.753], ["Mo", 3.739, 1.83, 7.791], ["Mo", 5.788, 0.154, 7.807], ["Mo", 6.52, 5.303, 7.967], ["Mo", 1.216, 10.471, 8.661], ["Mo", 4.657, 7.033, 8.678], ["Mo", 6.581, 2.768, 8.949], ["Mo", 5.75, 12.069, 8.974], ["Mo", 3.165, 13.627, 9.187], ["Mo", 3.979, 4.328, 9.223], ["Mo", 2.519, 8.253, 9.436], ["Mo", 1.308, 5.644, 9.534], ["Mo", 0.47, 0.342, 9.723], ["Mo", 6.502, 9.464, 10.05], ["Mo", 4.636, 1.722, 10.19], ["Mo", 3.781, 10.964, 10.276], ["Mo", 1.837, 3.078, 10.49], ["Mo", 1.018, 12.355, 10.65], ["Mo", 6.042, 4.562, 10.788], ["Mo", 5.298, 13.739, 10.987], ["Mo", 3.246, 5.918, 11.069], ["Mo", 0.329, 7.261, 11.235], ["Mo", 2.486, 0.677, 11.389], ["Mo", 4.523, 8.577, 11.402], ["Mo", 1.715, 9.967, 11.67], ["Mo", 6.735, 2.053, 11.812], ["Mo", 5.949, 11.332, 12.03], ["Mo", 3.902, 3.441, 12.144], ["Mo", 3.157, 12.706, 12.337], ["Mo", 1.089, 4.812, 12.42], ["Mo", 5.3, 6.214, 12.673], ["Mo", 0.355, 14.074, 12.739], ["Mo", 2.439, 7.61, 12.872], ["Mo", 4.586, 1.007, 13.116], ["Mo", 6.66, 8.955, 13.133], ["Mo", 3.844, 10.326, 13.407], ["Mo", 1.77, 2.385, 13.469], ["Mo", 1.037, 11.686, 13.729], ["Mo", 5.995, 3.767, 13.78], ["Mo", 3.169, 5.156, 14.069], ["Mo", 5.271, 13.055, 14.07], ["Mo", 0.349, 6.547, 14.314], ["Mo", 2.458, -0.007, 14.439], ["Mo", 4.563, 7.93, 14.562], ["Mo", 1.741, 9.305, 14.814], ["Mo", 6.689, 1.362, 14.816], ["Mo", 5.967, 10.676, 15.115], ["Mo", 3.871, 2.741, 15.154], ["Mo", 3.148, 12.05, 15.438], ["Mo", 1.055, 4.119, 15.455], ["Mo", 5.284, 5.501, 15.729], ["Mo", 0.338, 13.418, 15.799], ["Mo", 2.456, 6.883, 15.981]], "upper_crystal": {"fills_the_heights_above_A": 16.058, "vectors_A": [[-7.0453, 0.0, 0.0], [0.0, -14.4387, 0.0], [2.1136, -6.5318, 0.1537]], "atoms_A": [["Mo", 2.456, 6.883, 15.981]]}}, "notes_on_the_results": {"doubts": ["In PBEsol: a crystal's potential in the slab strays from its bulk's by over 0.15 eV somewhere, so the slab may be too short."]}, "run_times": ["r²SCAN relaxation of the bulk, in our DFT code (1 atoms): 6 s on 16 vCPUs (AMD EPYC).", "search for the boundary's low forms, on the learned potentials NEP89, PET-MAD-XS and PET-MAD, 3 runs: 1,864 to 1,913 s each on 32 vCPUs (AMD EPYC, Intel Xeon).", "r²SCAN relaxation of a form of the boundary, in our DFT code, 5 runs (202 to 208 atoms): 16 to 19 s each on one H100.", "r²SCAN single points of the grains' perfect crystals, in our DFT code, 2 runs (1 atoms): 7 to 12 s each on one H100.", "r²SCAN single point of the bicrystal, in our DFT code, 2 runs (202 to 205 atoms): 76 to 82 s each on one H100.", "PBEsol relaxation of the bulk, in our DFT code (1 atoms): 7 s on 16 vCPUs (AMD EPYC).", "PBEsol single point of the bicrystal, in our DFT code (205 atoms): 51 s on one H100.", "PBEsol single points of the grains' perfect crystals, in our DFT code (1 atoms): 12 s on one H100.", "RPBE relaxation of the bulk, in our DFT code (1 atoms): 9 s on 16 vCPUs (AMD EPYC).", "RPBE single point of the bicrystal, in our DFT code (205 atoms): 54 s on one H100.", "RPBE single points of the grains' perfect crystals, in our DFT code (1 atoms): 12 s on one H100.", "r²SCAN transmission in our DFT code, 2 runs (297 to 299 atoms): 248 to 251 s each on one H100.", "PBEsol transmission in our DFT code (299 atoms): 224 s on one H100.", "LAK transmission in our DFT code (299 atoms): 343 s on one H100."]}